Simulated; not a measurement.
{"formula": "I", "space_group": "Cmce", "property": "relaxed structure and ground state", "method": {"name": "PBE+D3", "program": "dft", "in_general": "The crystal is relaxed with density functional theory in a plane-wave PAW code, using PBE+D3, with spin. That is PBE, a GGA functional, with the D3(BJ) correction for dispersion forces. DFT starts from a learned potential's guess (PET-MAD or PET-OMat) where that lies near the starting structure, and from the starting structure too where the guess goes far. A few collinear magnetic orders are tried wherever a moment survives, and the relaxation keeps the starting symmetry unless such an order lowers it. All this is at 0 K, for perfectly ordered crystals, without zero-point energy, spin–orbit coupling or a Hubbard U.", "caveats": ["Spin–orbit coupling, which is left out, may narrow this gap. In our tests on 207 iodides, pooled over methods from PBE and r²SCAN to hybrids and G₀W₀, it took 0.2 eV off the gap in the median, and up to 0.5."]}, "values": {"volume_Å3_per_atom": 39.73, "density_g_per_cm3": 5.3, "formation_energy_eV_per_atom": 0.0, "band_gap_eV": 0.84, "least_direct_gap_eV": 1.13, "magnetic_order": "none"}, "structure": {"cell": {"a": 7.347, "b": 4.484, "c": 9.647}, "sites": [["I", "8f", 0, 0.1714, 0.1224]], "relaxed_in": "PBE+D3", "starting_structure": "a measured one from the Crystallography Open Database", "before_relaxation": {"space_group": "Cmce", "cell": {"a": 7.255, "b": 4.795, "c": 9.78}, "sites": [["I", "8f", 0, 0.15, 0.117]]}}, "measured": ["Measured at an unlisted temperature: a = 7.255 Å, b = 4.795 Å and c = 9.780 Å (Harris et al., Journal of the American Chemical Society, 1928; COD 1010091). Cells that old were often given in kX units, and so may be 0.2% too short. The relaxed volume is 6.6% smaller. In the measured cell, the relaxed fractional coordinates put every atom within 0.12 Å of its measured place."], "notes_on_the_results": {"notes": ["Relaxed I: space group Cmce, 4 atoms in the primitive cell, 39.73 Å³ per atom, 5.30 g/cm³", "Neighbours: I has 3 I (1 at 2.82 and 2 at 3.33 Å).", "The strongest bonds, judged by their lengths, form layers, and the shortest contact between those is I–I at 4.30 Å.", "Formation energy: 0.000 eV per atom, from solid I₂ (space group Cmce).", "Magnetism: no moments survive from a start with parallel spins.", "Band gap (PBE+D3): 0.84 eV, indirect, from the zone-boundary point k = (0.5, 0.5, 0.5) to a point near k = (1, 0.13, 0). The least direct gap is 1.13 eV, at a point near k = (0, 0.1, 0). Spin–orbit coupling, which is left out, may narrow this gap. In our tests on 207 iodides, pooled over methods from PBE and r²SCAN to hybrids and G₀W₀, it took 0.2 eV off the gap in the median, and up to 0.5. Here k is in the reciprocal axes of the conventional cell."]}, "run_times": {"this_calculation": ["PBE+D3 single point (4 atoms, 75 k-points, spin-polarised): 7 s on 4 vCPUs (Intel Xeon).", "PBE+D3 relaxation, 3 runs (4 atoms): from 18 s (147 k-points, 9 steps) to 30 s (75 k-points, 9 steps) on 4 vCPUs (Intel Xeon), summing to 67 s.", "PBE+D3 single point with band energies, 3 runs (4 atoms, 180 k-points): from 4 s (bands at 17 k-points) to 25 s (bands at 156 k-points) on 4 vCPUs (Intel Xeon), summing to 34 s.", "s-dftd3, D3 dispersion energies at several volumes (4 atoms): 2 s on 4 vCPUs (AMD EPYC).", "Together these used 7.3 vCPU-minutes."]}}